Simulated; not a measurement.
{"formula": "Ca2TiSnSi2O10", "space_group": "P-1", "property": "point defect", "of": {"defect": "Sn vacancy"}, "method": {"name": "r²SCAN supercell at one k-point, searched from several starting structures in PBEsol, corrected for its size, and set against HSE06's band edges", "program": "VASP 6.6.1, with our DFT code for the band edges and the permittivity, and pydefect 0.10.1 for the correction", "known_error": "This sort of defect wasn't checked systematically, but donors' levels deeper than 0.1 eV were 0.4 eV from measured ones on average, and anion vacancies' 0.6 eV, and localised holes were up to 0.8 eV too deep; formation energies were 0.5 eV off for Schottky and Frenkel pairs, nearly all in halides, and a like calculation of neutral oxygen vacancies was 0.8 eV off."}, "notes": ["Charges from +4 to −4 were calculated, in a supercell of 80 atoms whose images lie 10.1 Å apart. There, at one mean-value k-point, away from Γ, VASP relaxed 72 defect structures with PBEsol, and then, with r²SCAN, the best at each charge that the defect held. A relaxation stops, often at its first step in the second functional, once it is predicted to gain under 4 meV more in the first or 8 meV in the second, and that gain is counted. One that runs out of steps may have up to 50 meV left. The size correction (after Kumagai and Oba) uses a static permittivity of 11 to 21 by axis.", "At a charge of −2 or above, the vacancy's holes can bond the anions around it in many ways. So further starting structures brought those anions together, or moved one towards the empty site. The most promising new structures, if any, were also relaxed in r²SCAN, and count where it finds them clearly lower. A still lower one isn't ruled out.", "The remaining notes are on the crystal's structure and ground state.", "In a wide-gap oxide of Ti, V, Nb, Ta, Mo or W, the gap in r²SCAN is typically 0 to 15% below the measured edge of absorption, by our tests."], "values": {"host_band_gap_eV": 5.05, "stable_charges": null, "transition_levels": [{"charges": "+4/+3", "above_valence_band_eV": 0.61, "below_conduction_band_eV": 4.44}, {"charges": "+3/+2", "above_valence_band_eV": 1.25, "below_conduction_band_eV": 3.8}, {"charges": "+2/+1", "above_valence_band_eV": 1.4, "below_conduction_band_eV": 3.65}, {"charges": "+1/0", "above_valence_band_eV": null, "below_conduction_band_eV": null}, {"charges": "0/-1", "above_valence_band_eV": null, "below_conduction_band_eV": null}, {"charges": "-1/-2", "above_valence_band_eV": null, "below_conduction_band_eV": null}, {"charges": "-2/-3", "above_valence_band_eV": null, "below_conduction_band_eV": null}, {"charges": "-3/-4", "above_valence_band_eV": 2.59, "below_conduction_band_eV": 2.46, "kind": "hole localised at the defect"}], "formation_energy_with_fermi_level_at_valence_band_top_eV": {"+4": 1.33, "+3": 1.94, "+2": 3.18, "+1": 4.58, "0": null, "-1": 8.71, "-2": null, "-3": 13.87, "-4": 16.46}, "formation_energy_with_fermi_level_in_mid_gap_eV": null, "growth_for_these_energies": {"favours_the_defect": "most", "chemical_potentials_from_elements_at_0_K_eV": {"Sn": -3.43}, "in_equilibrium_with": ["O₂ gas at 1000 K and 1 bar", "solid CaSnSiO₅ from the Materials Project", "solid CaSiO₃ from the Materials Project"]}, "opposite_growth": {"chemical_potentials_from_elements_at_0_K_eV": {"Sn": 0.0}, "in_equilibrium_with": ["elemental Sn"], "adds_to_formation_energy_eV": 3.43}, "unpaired_electrons": {"+4": 0, "+3": 1, "+2": 0, "+1": 1, "0": 0, "-1": 1, "-2": 0, "-3": 1, "-4": 0}}, "structure": {"cell": {"a": 5.462, "b": 5.534, "c": 7.132, "alpha": 104.47, "beta": 103.35, "gamma": 106.02}, "sites": [["Ca", "2i", 0.3334, 0.6666, 0.2245], ["Ti", "1a", 0, 0, 0], ["Sn", "1b", 0, 0, 0.5], ["Si", "2i", 0.3211, 0.6837, 0.7513], ["O", "2i", 0.0799, 0.9243, 0.2405], ["O", "2i", 0.1001, 0.6843, 0.8735], ["O", "2i", 0.2682, 0.3871, 0.5994], ["O", "2i", 0.3222, 0.8879, 0.6206], ["O", "2i", 0.386, 0.2418, 0.0783]], "relaxed_in": "r²SCAN", "starting_structure": "a calculated one from the Materials Project"}, "ground_state": {"method": "r²SCAN", "program": "our DFT code", "energy_above_hull_meV_per_atom": 1, "magnetic_order": "none"}, "notes_on_the_results": {"notes": ["Aligned by the mean electrostatic potential, HSE06's valence-band top lies 0.78 eV below r²SCAN's, and its conduction-band bottom 0.61 eV above r²SCAN's, whose gap is 3.66 eV with the supercell's settings. These values leave out spin–orbit coupling, which hardly changes the ground state's gap. Unless it is said below, a deep level stays put while those edges move, so its depth changes by that edge's shift.", "At the level (−3/−4) the hole is localised on a single O (one with 2 Ca and 1 Si neighbours). Its energy is taken from the orbital that it empties, in the distorted cell with that orbital filled, since r²SCAN would spread it out, and moves with the valence-band top from r²SCAN to HSE06.", "At a charge of −4, its 6 nearest O (at first 1.97 to 2.10 Å away) move by up to 0.4 Å outwards. At a charge of −1, with one unpaired electron and 96% of the atoms' spin on two O, one O atom nearby moves 1.1 Å, and then has 1 O at 1.33 Å, while one other O atom moves 0.7 Å away from the site. At a charge of +1, with one unpaired electron and 80% of the atoms' spin on two O, one O atom nearby moves 2.1 Å, into the empty site, and then has 1 O at 1.32 Å, while one other O atom moves 1.2 Å, and 3 atoms have between them formed 2 O–O bonds of 1.32 to 1.42 Å. At a charge of +2, one O atom nearby moves 1.9 Å, into the empty site, and then has 2 O at 1.35 to 1.61 Å, while one other O atom moves 1.4 Å towards the site, and 3 atoms have between them formed 2 O–O bonds of 1.35 to 1.42 Å. At a charge of +3, with one unpaired electron and 81% of the atoms' spin on two O, one O atom nearby moves 1.9 Å, and then has 1 O at 1.38 Å, while one other O atom moves 1.6 Å towards the site, and 4 atoms have between them formed 2 O–O bonds of 1.24 to 1.38 Å. At a charge of −3 the defect has the localised hole. 81% of its orbital is on one O. The O's bond to Si, of 1.59 Å, lengthens by 0.08 Å, and its 2 bonds to Ca, of 2.33 to 2.47 Å, lengthen by between 0.18 and 0.76 Å. The O moves 0.27 Å relative to those neighbours.", "At a charge of −2 it or the atoms near it can rearrange, but the best such structure that was found misses being stable by 0.41 eV where it comes nearest: its 6 nearest O (at first 1.97 to 2.10 Å away) move by up to 0.3 Å outwards and 0.3 Å inwards, and two O have formed a bond of 1.46 Å.", "These energies put the crystal 1 meV per atom above its competing phases of other formulas, which is within the functional's error, so it is taken as level with them, which narrows the chemical potentials' range or fixes them.", "The following capture's numbers are only for information, and aren't settled, since the energy of one of its two charges isn't. At a charge of +1 the defect can capture an electron from the conduction-band bottom, which frees 2.56 eV. The atoms then rearrange, by 11.2 amu^½ Å in mass-weighted distance, and give 1.69 eV to phonons, so the emission peaks at 0.87 eV. Of that relaxation, 0.40 eV is the correction for the cell's size, mostly for the ions' polarisation beyond it. The motion and its forces are only those within the cell. An atom moves by 1.5 Å or more, so that distance is too long if a like site lies nearer. By the forces that set off that motion, the phonons' mean energy is 62 meV, and so the Huang–Rhys factor is 27. That makes the band 0.76 eV wide at half its height in the cold, and 0.83 eV at 300 K. The two states' parabolas cross 0.11 eV up, which is the classical barrier to capture without light. Any error in HSE06's gap passes into these energies. This capture is at the level (+1/0), 2.48 eV above the valence-band top and 2.56 eV below the conduction-band bottom. That isn't among the levels above, since the state at a charge of 0 misses being stable by 0.42 eV where it comes nearest. In that state, one O atom nearby moves 1.7 Å towards the site, and then has 2 O at 1.39 to 1.54 Å.", "The closed shell at a charge of 0 came out unstable beside a stable open one, from whose structure it wasn't started. So a lower form or spin of it may have been missed, and its energy and levels aren't settled. The closed shell at a charge of −2 came out unstable beside a stable open one, from whose structure it wasn't started. So a lower form or spin of it may have been missed, and its energy and levels aren't settled. That charge may be the lowest in mid-gap, so the energy there isn't settled. By this method a hole also traps itself in the perfect crystal, by 1.06 eV, so no more than the rest of its depth binds it to the defect.", "These numbers aren't settled, and are only for information. The charges that came out stable are +4, +3, +2, +1, −1, −3 and −4. With the Fermi level at the valence-band top, the formation energy came out at 7.06 eV at a charge of 0 and 11.70 eV at −2. Counted from the valence-band top, the runs put the level (+1/−1) at 2.07 eV and the level (−1/−3) at 2.58 eV. In mid-gap the formation energy came out at 6.19 eV.", "O₂ is taken as no richer than at 1000 K and 1 bar, and all else is at 0 K. With the Fermi level less than 0.93 eV below the conduction-band bottom its energy is below zero, so it would form until it had pushed the Fermi level back.", "The size correction reaches 3.2 eV, so the energy at a charge of −4 is less sure. The level (+4/+3) lies inside r²SCAN's own valence band, and would leave the gap if it moved with that edge to HSE06's. By this method, the last hole at a charge of +4 is bound hardly more deeply, if at all, than one that traps itself in the perfect crystal, which gains 1.06 eV with its self-interaction avoided. So it may belong or pass to the host, and that charge may not be stable. The charge +2 is stable by only 0.08 eV, which is within this method's error, so it may not be stable at all. Its structure at a charge of +4 isn't described here, and may differ by bonds that are broken or made. Only the nearest neighbours are listed, so longer bonds may be left out. In such a compound of Ti, HSE06's gap may be too wide as well as too narrow, and the levels' depths err with it. The edges' error also passes into the formation energies of charged states, and of those with a shallow or localised carrier."]}, "run_times": {"this_property": ["Our DFT code, r²SCAN single point (16 atoms, 60 k-points): 14 s on 4 vCPUs (Intel Xeon).", "Our DFT code, HSE06 single point with band energies (16 atoms, 36 k-points, bands at 6 k-points): 74 s on 16 vCPUs (AMD EPYC).", "Our DFT code, r²SCAN single point with band energies (16 atoms, 120 k-points, bands at 4 k-points): 10 s on 16 vCPUs (AMD EPYC).", "Our DFT code, r²SCAN DFPT Γ-point phonons, permittivity and Born charges with their ground state (16 atoms, 60 k-points, further k-points of its own for the field's response): 32 s on 16 vCPUs (AMD EPYC).", "pydefect, finite-size charge corrections, 85 runs: 2 to 4 s each on 4 vCPUs, summing to 3.7 min.", "Its runs, timed or not, include those on the perfect crystal, and any on an element, but not those behind its hull of competing phases."]}}